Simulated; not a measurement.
{"formula": "CaV2TeO8", "space_group": "C2/m", "property": "relaxed structure and formation energy", "method": {"name": "r²SCAN", "program": "dft", "known_error": "On oxides and halides in our tests, it missed measured formation enthalpies by 0.07 eV per atom and volumes by 1% on average. Its competing phases and elements may have used any of our builds. Put on one zero, their energies agreed within 0.13 meV per atom in nine of ten, but about one magnetic run in fifty ended in another state."}, "notes": ["A learned potential took the relaxation's first steps, and DFT finished it. No distortion of lower symmetry was looked for, except any that an order of spins or orbitals brings, so the crystal may be unstable against one.", "The values with spin–orbit coupling rest on a further run, with no atom moved. All the others leave it out.", "The hull is built from a list of measured and predicted phases of these elements, in the same method. Most of those were relaxed by a learned potential and then loosely by DFT, which in a few left the potential's cell as it was.", "In our tests the cohesive energies of 22 transition metals missed by 0.4 eV per atom on average, and a compound carries its elements' errors in proportion.", "A label such as O1 counts that element's sites, in the structure's order.", "The formation energy is relative to fcc Ca, bcc V, trigonal Te and O₂ molecules.", "Our list of phases has no other structure of this formula, so none was compared.", "The gap in r²SCAN is typically 20 to 30% too narrow, by our tests."], "structure": {"cell": {"a": 8.64, "b": 5.789, "c": 7.102, "beta": 89.97}, "sites": [["Ca", "2a", 0, 0, 0], ["V", "4i", 0.3637, 0, 0.2629], ["Te", "2c", 0, 0, 0.5], ["O", "4i", 0.2424, 0, 0.4524], ["O", "4i", 0.265, 0, 0.0665], ["O", "8j", 0.024, 0.2449, 0.7286]], "relaxed_in": "r²SCAN", "before_relaxation": {"source": "a calculated one from the Alexandria database", "space_group": "C2/m", "cell": {"a": 8.856, "b": 5.867, "c": 7.18, "beta": 90.42}, "sites": [["Ca", "2a", 0, 0, 0], ["V", "4i", 0.3597, 0, 0.2642], ["Te", "2c", 0, 0, 0.5], ["O", "4i", 0.2381, 0, 0.4528], ["O", "4i", 0.2604, 0, 0.0658], ["O", "8j", 0.0281, 0.2438, 0.7278]]}}, "values": {"formation_energy_eV_per_atom": -2.319, "energy_above_hull_meV_per_atom": 58, "cohesive_energy_eV_per_atom": 5.35, "band_gap_eV": 1.87, "gap_is_direct": false, "least_direct_gap_eV": 2.15, "density_g_per_cm3": 3.72, "volume_Å3_per_atom": 14.8, "magnetic_order": "none", "formation_energy_with_spin_orbit_eV_per_atom": -2.313, "band_gap_with_spin_orbit_eV": 1.84, "least_direct_gap_with_spin_orbit_eV": 2.11, "dimensions_of_bonding": 3, "is_polar": false, "nearest_neighbours_Å": {"V–O": 1.64, "Te–O": 2.12, "Ca–O": 2.34}, "neighbours": {"Ca": "6 O (2 at 2.34 and 4 at 2.40 Å) [CaO₆ octahedron, angles 72 to 108°]", "V": "4 O (1 at 1.64, 1 at 1.71 and 2 at 1.77 Å) [VO₄ tetrahedron]", "Te": "6 O (2 at 2.12 and 4 at 2.17 Å) [TeO₆ octahedron, angles 82 to 98°]", "O1": "1 V at 1.71 Å and 1 Te at 2.12 Å (V–O–Te 137°)", "O2": "1 V at 1.64 Å and 1 Ca at 2.34 Å", "O3": "1 V at 1.77 Å, 1 Te at 2.17 Å and 1 Ca at 2.40 Å"}, "shortest_distances_of_other_pairs_Å": {"Ca–V": 3.64}, "lowest_mixture_of_other_formulas": [{"formula": "CaV2O6", "space_group": "C2/m", "share_of_atoms": 0.75, "formation_energy_eV_per_atom": -2.817, "structure_is_from": "the Materials Project"}, {"formula": "TeO2", "space_group": "P4_32_12", "share_of_atoms": 0.25, "formation_energy_eV_per_atom": -1.056, "structure_is_from": "the Materials Project"}], "energy_above_that_mixture_meV_per_atom": 58}, "notes_on_the_results": {"notes": ["Through its 6 O, Ca shares edges with 2 Te, and corners with 6 V. Through its 4 O, V shares corners with 3 Ca and 3 Te. Through its 6 O, Te shares edges with 2 Ca, and corners with 6 V.", "No moments survive from a start with parallel spins.", "The band gap is indirect, from a point near k = (0.14, 0, 0.38) to the zone-boundary point k = (1, 0, 0). The least direct gap lies at the zone-boundary point k = (1, 0, 0.5). Here k is in the reciprocal axes of the conventional cell."]}, "run_times": {"relaxation_and_ground_state": ["The learned potential PET-OMat, first guess at the structure, which DFT may not use (12 atoms): 7 s on 4 vCPUs (Intel Xeon).", "r²SCAN single point, 3 runs (12 atoms): from 7 s (45 k-points) to 19 s (245 k-points) on 4 vCPUs (AMD EPYC), summing to 39 s.", "r²SCAN relaxation (12 atoms, 48 k-points, 7 steps): 17 s on 4 vCPUs (AMD EPYC).", "r²SCAN single point with band energies (12 atoms, 48 k-points, bands at 105 k-points): 9 s on 16 vCPUs (AMD EPYC).", "r²SCAN single point with band energies (12 atoms, 48 k-points, bands at 44 k-points): 12 s on 4 vCPUs (AMD EPYC).", "r²SCAN+SOC single point with band energies (12 atoms, 45 k-points, bands at 11 k-points): 8 s on 16 vCPUs (AMD EPYC).", "Together these used 9.5 vCPU-minutes."]}}